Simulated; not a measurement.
{"title": "Diffusion of N through VSi₂, as an interstitial", "series": ["Light impurities in VSi₂, between the sites", "N in silicides, between the sites"], "method": "Plane-wave PAW DFT in VASP 6.6.1, in a neutral periodic cell of the ideal crystal, of fixed size, with no spin–orbit coupling. The supercells have no spin, though PBEsol tested the guest's main structures for a moment. The learned potentials PET-MAD-S 1.6 and PET-OMat-S 1.0 proposed structures and shaped the optimiser's steps, and give none of the values. r²SCAN relaxed them with quicker settings: a coarse 2×2×2 k-mesh, a smearing of 0.2 eV, a cutoff of 400 eV, and softer PAW datasets, some with fewer semicore shells. Those also gave the guest's force constants, by central differences with the host held still. Its final energies are single points at 500 eV, with the recommended or harder datasets, on a 5×4×4 mesh in the coarse mesh's density (Harris's energy), extrapolated from a smearing of 0.1 eV to none. For those each structure was given any symmetry that it had within 0.1 Å, and stretched to those datasets' lattice, which was relaxed at 800 eV. r²SCAN+rVV10, PBEsol and RPBE gave single points at those structures on the coarse mesh, stretched to each one's own lattice (for r²SCAN+rVV10 only to first order, by the pressure), and take r²SCAN's correction for the mesh and its force constants. Each relaxed its own gases and elements.", "search": "Between them the potentials found 17 forms and tried 102 paths. r²SCAN's runs on those that could matter numbered 26 for single points, 1 for relaxations and 2 for searches for saddles. Each new saddle that converged was followed down to its ends. Twenty random cases were searched again, harder and from another seed but with the same potentials. They gave no path that was over 0.02 eV (1%) lower. The guest may push out a host atom that stays near, but the crystal has no other defect. In a real film, grain boundaries are often much faster than the lattice.", "definitions": "A migration barrier is the highest saddle of the lowest path found on which the guest can travel without end in those directions, over its lowest form. Directions are on the conventional cell's three axes. The diffusivity is a lone interstitial's, from harmonic transition-state theory for each hop found, summed over the crystal's network of them. It counts only the guest's own vibrations, and leaves out the host's, tunnelling, recrossing, expansion, melting and changes of phase. The theory fails where a barrier is under a few kT, and an error of 0.1 eV is 0.75 decades at 400 °C. The activation energy and D₀ are those of the tangent to ln D against 1/kT. The permeability is the interstitials' steady flux times a film's thickness, with 1 bar of each named gas on one side and no guest on the other. It assumes a dilute solution, surfaces in equilibrium with the gases, and that no compound of the guest forms, so under a reactive gas it's only a coefficient, to be scaled down to the guest's real activity. A relaxation volume is the defect's swelling of the crystal at a fixed shape: the rise in the cell's pressure times its volume, over the bulk modulus for an even scaling of the perfect crystal. A free crystal's can differ much where the crystal is anisotropic or its atoms shift under pressure, and a small one even in sign. The strain energy is roughly what the even swelling would release, and hasn't been taken off.", "known_errors": "The main method was set against measurements of B, C, N or O in compounds: 1 of its activation energies was off by 8% (0.17 eV too high). That had too few cases for a verdict. Any other quantity here is unchecked. In tests, a still finer mesh moved barriers by up to 0.04 eV (3%) in eight cases, harder datasets at 600 eV by up to 0.01 eV (1%) in six, and a self-consistent density by as much in five. The fine mesh's own correction can be 0.2 eV (about 10%), so the path that the coarse one chose may not be quite the lowest. The cell's size wasn't tested. Relaxation volumes come from the coarse mesh, and were up to 12% off for five interstitials, and probably about 20% for copper's vacancy, though one doubtful test gave 50%. A hop that seemed to lie well under the highest had only one single point, which can miss its top.", "host": {"name": "VSi₂", "structure": "CrSi₂ type", "space_group": "P6_222 (180)", "r²SCAN lattice constants, Å": [4.532, 4.532, 6.327], "r²SCAN bulk modulus, under a uniform stretch with no relaxation, GPa": 189, "supercell": "162 sites, about 13 Å or more from their images", "formation energy, eV per atom": {"r²SCAN": -0.46, "r²SCAN+rVV10": -0.49, "PBEsol": -0.59, "RPBE": -0.45}, "r²SCAN mean Bader charges, e": {"V": 0.86, "Si": -0.43}}, "traps": "In r²SCAN, the Si vacancy binds this guest by 1.41 eV. In r²SCAN, the V vacancy binds this guest by 0.72 eV. Such traps lower the effective diffusivity, but not the steady permeation by interstitials.", "values": {"migration barrier within the (0 0 1) plane, eV": {"static": {"r²SCAN": 0.8, "r²SCAN+rVV10": 0.79, "PBEsol": 0.54, "RPBE": 0.6}, "with zero-point energies": {"r²SCAN": 0.76, "r²SCAN+rVV10": 0.75, "PBEsol": 0.5, "RPBE": 0.56}}, "migration barrier in all three dimensions, eV": {"static": {"r²SCAN": 1.04, "r²SCAN+rVV10": 1.03, "PBEsol": 0.93, "RPBE": 0.92}, "with zero-point energies": {"r²SCAN": 1.0, "r²SCAN+rVV10": 0.99, "PBEsol": 0.89, "RPBE": 0.88}}, "agreement": "r²SCAN, r²SCAN+rVV10, PBEsol and RPBE put the lowest static barrier from 0.54 to 0.80 eV, a spread of 32% of r²SCAN's value.", "directions": "At its barrier, travel within the (0 0 1) plane is by separate channels or layers that run different ways, and one guest keeps to one of them. They meet 1.05 eV over the lowest form, in r²SCAN with the quicker settings.", "diffusivity in the fastest direction": {"direction, in r²SCAN at 400 °C": "within the (0 0 1) plane", "log₁₀ D, with D in m²/s": {"100 °C": {"r²SCAN": -17.4, "r²SCAN+rVV10": -17.2, "PBEsol": -13.9, "RPBE": -14.6}, "400 °C": {"r²SCAN": -12.6, "r²SCAN+rVV10": -12.5, "PBEsol": -10.7, "RPBE": -11.1}, "800 °C": {"r²SCAN": -10.3, "r²SCAN+rVV10": -10.3, "PBEsol": -9.2, "RPBE": -9.4}}, "activation energy at 400 °C, eV": {"r²SCAN": 0.8, "r²SCAN+rVV10": 0.79, "PBEsol": 0.54, "RPBE": 0.59}, "log₁₀ D₀ at 400 °C, with D₀ in m²/s": {"r²SCAN": -6.6, "r²SCAN+rVV10": -6.6, "PBEsol": -6.7, "RPBE": -6.7}}, "diffusivity in the slowest direction": {"direction, in r²SCAN at 400 °C": "along [0 0 1]", "log₁₀ D, with D in m²/s": {"100 °C": {"r²SCAN": -19.7, "r²SCAN+rVV10": -19.6, "PBEsol": -18.2, "RPBE": -18.1}, "400 °C": {"r²SCAN": -13.5, "r²SCAN+rVV10": -13.5, "PBEsol": -12.7, "RPBE": -12.6}, "800 °C": {"r²SCAN": -10.7, "r²SCAN+rVV10": -10.6, "PBEsol": -10.1, "RPBE": -10.1}}, "activation energy at 400 °C, eV": {"r²SCAN": 1.02, "r²SCAN+rVV10": 1.02, "PBEsol": 0.92, "RPBE": 0.91}, "log₁₀ D₀ at 400 °C, with D₀ in m²/s": {"r²SCAN": -5.9, "r²SCAN+rVV10": -5.9, "PBEsol": -5.8, "RPBE": -5.8}}, "log₁₀ of the permeability in the fastest direction, in atoms m⁻¹ s⁻¹": {"under N₂": {"100 °C": {"r²SCAN": -17.1, "r²SCAN+rVV10": -15.6, "PBEsol": -11.6, "RPBE": -19.3}, "400 °C": {"r²SCAN": -1.7, "r²SCAN+rVV10": -0.9, "PBEsol": 1.3, "RPBE": -2.9}, "800 °C": {"r²SCAN": 5.5, "r²SCAN+rVV10": 6.1, "PBEsol": 7.4, "RPBE": 4.7}}, "under NH₃ and H₂": {"100 °C": {"r²SCAN": -20.4, "r²SCAN+rVV10": -18.9, "PBEsol": -18.1, "RPBE": -20.3}, "400 °C": {"r²SCAN": -1.0, "r²SCAN+rVV10": -0.2, "PBEsol": 0.2, "RPBE": -1.0}, "800 °C": {"r²SCAN": 8.3, "r²SCAN+rVV10": 8.8, "PBEsol": 9.0, "RPBE": 8.2}}}}, "the lowest form, in r²SCAN": {"form": "The guest lies 1.39 Å from the nearest site, which is one of Si.", "guest's nearest atoms' distances, Å": {"Si": [1.71, 1.71], "V": [1.87, 2.22, 2.22]}, "guest's Bader charge, e": -2.12, "guest's Bader volume, Å³": 10.5, "quanta of the guest's vibrations, meV": [48, 90, 102], "relaxation volume, Å³": 10.6, "strain energy of the fixed cell, eV": 0.03, "atoms around the guest (x y z from it, Å)": "Si -0.13 -1.57 0.65; Si 0.13 1.57 0.65; V 0.00 0.00 -1.87; V -2.18 -0.01 0.43; V 2.18 0.01 0.43; Si -1.17 -0.66 2.63; Si 1.17 0.66 2.63; Si 0.03 2.62 -1.70; Si -0.03 -2.62 -1.70; Si -2.24 -1.35 -1.72; Si 2.24 1.35 -1.72; Si 2.31 -1.34 -1.71; Si -2.31 1.34 -1.71; V 1.15 -1.98 2.60; V -1.15 1.98 2.60; Si -2.27 2.60 0.42; Si 2.27 -2.60 0.42"}, "the highest saddle for travel within the (0 0 1) plane, in r²SCAN": {"on a hop in which": "the guest moves 1.51 Å", "form": "The guest lies 1.49 Å from the nearest site, which is one of Si.", "guest's nearest atoms' distances, Å": {"Si": [1.75, 2.12, 2.13], "V": [1.87, 1.87]}, "guest's Bader charge, e": -1.95, "guest's Bader volume, Å³": 10.1, "quanta of the guest's vibrations across the path, meV": [69, 90], "relaxation volume, Å³": 10.4, "strain energy of the fixed cell, eV": 0.03, "atoms around the guest (x y z from it, Å)": "Si 1.03 1.06 0.94; V 1.01 -0.52 -1.48; V -1.56 -0.50 0.91; Si 0.84 -1.79 0.78; Si -1.44 0.88 -1.30; Si -1.41 -1.85 -1.35; Si 0.95 2.22 -1.37; Si -1.48 2.20 0.87; Si -0.28 -1.12 2.93; V 3.14 -0.43 0.80; V -0.29 1.54 2.97; Si 0.84 -3.06 -1.32; Si -1.38 -3.06 0.79"}, "the highest saddle for travel in all three dimensions, in r²SCAN": {"on a hop in which": "the guest moves 1.56 Å", "form": "The guest lies 1.53 Å from the nearest site, which is one of V.", "guest's nearest atoms' distances, Å": {"Si": [1.81, 1.83, 2.01], "V": [1.84]}, "guest's Bader charge, e": -2.1, "guest's Bader volume, Å³": 10.8, "quanta of the guest's vibrations across the path, meV": [59, 94], "relaxation volume, Å³": 9.6, "strain energy of the fixed cell, eV": 0.03, "atoms around the guest (x y z from it, Å)": "Si 1.12 1.38 -0.33; Si 1.05 -1.45 -0.35; V -1.78 -0.08 -0.42; Si -0.34 -0.78 1.82; V -0.35 1.84 1.69; V 0.75 -0.05 -2.42; Si 2.04 0.59 1.82; Si -1.56 2.55 -0.38; Si -1.51 -2.70 -0.38; V 3.16 -0.04 -0.35; Si -1.54 1.28 -2.49; Si -1.49 -1.40 -2.48; Si -2.67 0.64 1.77; V 1.95 -2.05 1.80"}, "path": {"about": "These hops can be repeated without end, with any steps between forms that differ by under 0.35 Å, which are taken to have no barrier and aren't listed. Energies here are r²SCAN's with the quicker settings, which can be 0.1 eV or more off, over form A, which is the lowest. A form with no energy wasn't fully relaxed in DFT, and its shape may be a learned potential's.", "forms": {"A": {"energy, eV": 0.0, "form": "The guest lies 1.39 Å from the nearest site, which is one of Si.", "guest's nearest atoms' distances, Å": {"Si": [1.71, 1.71], "V": [1.87, 2.22, 2.22]}}, "B": {"energy, eV": null, "form": "The guest lies 1.66 Å from the nearest site, which is one of Si.", "guest's nearest atoms' distances, Å": {"Si": [1.79, 1.79], "V": [1.89, 1.89]}}}, "hops": [{"from": "A", "to": "B", "in which": "the guest moves 1.51 Å", "top, eV": 0.81}, {"from": "B", "to": "A", "in which": "the guest moves 1.51 Å", "top, eV": 0.81}]}, "run_times": ["a perfect crystal, relaxed in r²SCAN in VASP, 4 runs (1 to 9 atoms): 64 to 695 s each on 32 vCPUs (AMD EPYC, Intel Xeon).", "a perfect crystal, relaxed in PBEsol in VASP, 3 runs (1 to 9 atoms): 35 to 189 s each on 32 vCPUs (AMD EPYC, Intel Xeon).", "a perfect crystal, relaxed in RPBE in VASP, 3 runs (1 to 9 atoms): 33 to 356 s each on 32 vCPUs (AMD EPYC, Intel Xeon).", "a perfect crystal, relaxed in r²SCAN+rVV10 in VASP, 3 runs (1 to 9 atoms): 77 to 387 s each on 32 vCPUs (AMD EPYC).", "a reference gas, relaxed in r²SCAN in VASP, with its vibrations, 3 runs (2 to 4 atoms): 197 to 542 s each on 16 vCPUs (AMD EPYC).", "a reference gas, relaxed in PBEsol in VASP, with its vibrations, 3 runs (2 to 4 atoms): 131 to 211 s each on 16 vCPUs (AMD EPYC).", "a reference gas, relaxed in RPBE in VASP, with its vibrations, 3 runs (2 to 4 atoms): 90 to 210 s each on 16 vCPUs (AMD EPYC).", "a reference gas, relaxed in r²SCAN+rVV10 in VASP, with its vibrations, 3 runs (2 to 4 atoms): 550 to 1,448 s each on 16 vCPUs (AMD EPYC).", "single points in r²SCAN and r²SCAN+rVV10 in VASP, with Bader charges by critic2, and r²SCAN's levels on the fine mesh, 4 runs (162 to 163 atoms): 5,026 to 9,359 s each on 32 vCPUs (AMD EPYC, Intel Xeon).", "a PBEsol single point in VASP, on the coarse mesh, 4 runs (162 to 163 atoms): 978 to 1,588 s each on 16 vCPUs (AMD EPYC, Intel Xeon).", "a RPBE single point in VASP, on the coarse mesh, 4 runs (162 to 163 atoms): 1,079 to 1,456 s each on 16 vCPUs (AMD EPYC, Intel Xeon).", "a search for forms and paths with the learned potential PET-MAD-S 1.6, which only proposes structures (163 atoms): 4,796 s on 8 vCPUs (AMD EPYC).", "a search for forms and paths with the learned potential PET-OMat-S 1.0, which only proposes structures (163 atoms): 734 s on 8 vCPUs (Intel Xeon).", "the choice of the next runs, with any further paths from the learned potential PET-MAD-S 1.6, 4 runs: 2 to 1,077 s each on 4 vCPUs (AMD EPYC).", "a r²SCAN single point in VASP, to screen a proposed structure, 26 runs (163 atoms): 925 to 2,578 s each on 16 vCPUs (AMD EPYC, Intel Xeon).", "a r²SCAN relaxation in VASP, with the guest's force constants (163 atoms): 4,497 s on 32 vCPUs (AMD EPYC).", "a r²SCAN search for a saddle in VASP, with the guest's force constants and a descent to its ends, 2 runs (163 atoms): 10,029 to 21,376 s each on 32 vCPUs (AMD EPYC).", "PBEsol single points in VASP, with and without spin, 2 runs (163 atoms): 3,246 to 4,143 s each on 16 vCPUs (AMD EPYC, Intel Xeon)."]}